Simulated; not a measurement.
{"film": "amorphous In–Zn oxide (In:Zn = 1:1)", "defect": "one or two trapped holes", "series": "Trapped holes in amorphous In–Zn oxide (In:Zn = 1:1), from site to site", "method": "Plane-wave PAW DFT in our DFT code, at the one k-point (¼, ¼, ¼) and at the film's own fixed lattice. r²SCAN found the structures, with the middle of a smooth cutoff at 330 eV in the searches and then at 540 eV. HSE06, DD-PBE0 and HISS are single points at those structures, at 510 eV. DD-PBE0 has 1/ε∞ = 0.248 of exact exchange, by the film's calculated ε∞, and HISS is a double range-separated hybrid. An even number of electrons was relaxed without spin, and then tested for a lower magnetic state in r²SCAN, but not in the hybrids. \"HSE06, relaxed\" is no single point, but has each structure converged again in HSE06. At each charge DFT relaxed starting structures about the site. Where a first round of those gave a form of the wanted sort, with an even number of electrons, a learned potential proposed more. The lowest form of that sort was taken, which needn't be the lowest in the cell. Where hops were searched, it then settled, step by step, into any lower minimum that it reaches with its charge kept, either over less than 0.2 eV or, if that minimum is no hop away, by a way no higher than its lowest hop. The film wasn't annealed about it. No atom comes or goes, and charge 0 is the perfect film. At +2 two O are bonded, as a peroxide. The first starts lay within about 3.5 Å of the chosen O, and were followed wherever they relaxed to. At +1 one hole is trapped, within 4.2 Å of the chosen O, and may lie on other atoms. A single hole counts as trapped if two atoms have at least 0.45 of its spin in r²SCAN, by Hirshfeld's moments. r²SCAN tends to spread a hole, and to distort the film too little about it. It may find none where a hybrid would, and the hybrids' single points may bind one too weakly. That, or a missed form, would make the correlation energy U too low. So a hole was also relaxed in HSE06 directly, with the metals pushed back from one O near the defect, and the spin set there. It began from r²SCAN's lowest minimum, or from the form with no hole, and r²SCAN's starts may include its result. In \"HSE06, relaxed\", levels and comparisons between sites take the lower of the two forms, unless that hole went over 4.2 Å away. Where it's over 0.1 eV the lower, those comparisons leave out the other methods' values that involve this charge, as a film's means always do. They leave out those values in every method where HSE06's hole didn't stay at the defect, and r²SCAN's lies over 0.2 eV above one that spread or went elsewhere. A formation energy has the Fermi level at the same method's conduction edge and has Kumagai and Oba's correction for a charge's images. A level (q/q′) is the Fermi level at which those charges' lowest forms tie. Unless they say otherwise, levels are counted from the same method's conduction edge in the perfect cell, with its atoms at rest, so a positive one is in the band. The valence edge is that cell's highest filled level, and a level under it means that the holes would rather be in the band. Two charges' forms may lie at different places, and what is calculated from both then includes the energy of that move. The edges are from a 2×2×2 mesh through Γ. Electrons that spread over more than a quarter of the atoms are the band's, and give no value. Atoms' charges and spins, lengths and harmonic wavenumbers are r²SCAN's, the last with all but the defect's own atoms held. A free energy adds the ideal gases, those atoms' modes and an O₂'s spin states, less the chosen O's three modes for each O of the film that those atoms include or replace, and no other change in the film's vibrations or edges. To see whether the glass itself had relaxed, each of r²SCAN's forms was undone and relaxed, which can miss a gain. A form one hop away wasn't, and may include one. It's the end of a hop that was recorded, and others may end lower. In, Ga and Zn count as bonded to O, F or N within 2.65, 2.35 and 2.5 Å, and to Cl within 0.35 more. Two anions are bonded within 2.1 Å, or 2.3 with Cl. A metal's count of O leaves out an added O₂. Its bond to O is broken or made if it passes that length by 0.15 Å on both sides. Coordinates are in Å from the middle of the defect's anions, or from the O that has most of a lone hole, as are a form's distances to the chosen site and to other forms. The film's change leaves out any atom that is added or taken out, with its bonds.", "film's_making": "The film is modelled by 7 cubic, periodic and stoichiometric cells of 162 atoms, with no surface and no hydrogen of their own. A learned potential cooled each from a melt, at 10 K/ps from 1,900 to 700 K, at no pressure. 5 more of this film's cells were dropped for beginning to crystallise. r²SCAN relaxed the cells to zero pressure, though a cube keeps a shear stress of about 1 GPa, and aged them: it put a vacancy (neutral, and +2) or a proton at each O, or a hydride beside each metal atom, relaxed, undid that and relaxed again, and kept any form that was over 0.04 eV lower with no O–O or metal–metal bond. A wider search can still find lower ones. A sputtered or ALD film isn't made so, and its structure may differ.", "known_errors": "At 30 sites of ten such defects in three compositions, r²SCAN's search was repeated with up to twice the starts and other random shakes. Of their 55 forms, 51 kept their energy within 0.05 eV. The other four differed by 0.3 to 0.5 eV (20 to 35% of r²SCAN's mean gap), two each way, so a search can miss a lower form. In cells four times as large, relaxed again in r²SCAN at the lower cutoff and with no new search, 55 formation energies moved by 0.13 eV, and 39 levels by 0.12 (root mean squares; both about 9% of that gap). Those of charged added O, of two holes and of two trapped electrons moved by up to 0.5. One lone hole spread further there. At the same structures, 16 r²SCAN levels differed in VASP by 0.04 eV, and 47 formation energies by 0.08 (root mean squares; 3 and 6% of that gap). From each method's conduction edge, 27 two-electron levels of added O, and of N, F or Cl in an O's place, lay on average 0.60 eV higher in r²SCAN than in the RPA with G₀W₀'s edge, and 0.42 higher in HSE06 (20 and 14% of G₀W₀'s gap). DD-PBE0's and HISS's differed from the RPA's by 2 and 4% of it (root mean squares).", "lab_check": "No energy or level of this defect in an amorphous film was compared with a measurement, so those and their trends with composition are unchecked. We found no sound measured energy of a peroxide of In, Ga or Zn. In crystals, the enthalpies of making Li₂O₂, SrO₂ and BaO₂ from their metals' oxides and O₂ were compared with measured ones, at 298 K and with r²SCAN's harmonic modes. HSE06's were too high by 0.29 eV for each added O (a root mean square; 49% of their size), which misses our bar of 0.2 eV, DD-PBE0's by 49%, HISS's by 41% and r²SCAN's by 27%. HSE06's changes between metals were off by 17% of the measured changes, within our bar of 50%. In crystalline β-Ga₂O₃ a spin resonance is put down to a hole that traps itself on one O, though that is disputed. r²SCAN's search found none there, which is a miss. HSE06's direct relaxation was added after that, and so doesn't count, but traps one, with its level 0.14 eV (3% of the gap) over the valence edge. HSE06's gap of amorphous InGaZnO₄ is 21% under measured ones, and DD-PBE0's and HISS's are 8 to 9% over.", "cell": {"atoms": "In36 Zn36 O90", "side_Å": 12.76, "film's_density_g/cm³": 6.32}, "site": "cell 4, site 118, an O that was chosen for having the largest share of its cell's highest filled level in r²SCAN, though its defect then led to a lower form of the cell", "that_O_in_the_perfect_film": {"its_metals_(and_how_many_O_each_has)": "Zn at 1.95 Å (4 O), Zn at 1.97 Å (4 O), Zn at 2.00 Å (4 O), In at 2.23 Å (5 O)", "Bader_charge_e": -1.28, "electron's_potential_energy_over_the_mean_at_O_eV": -0.03, "atoms_within_3.5_Å_of_it_xyz": "O 0.00 0.00 0.00; Zn 0.01 1.92 0.35; Zn 0.12 -0.74 1.82; Zn 1.54 -0.11 -1.27; In -2.08 -0.20 -0.78; O -1.69 1.92 -0.70; O 1.13 -1.95 -1.63; O -1.92 -2.24 -1.00; O -0.18 -2.65 1.67; O 1.66 -0.01 2.70; O 1.44 2.83 -0.72; O -1.10 0.11 3.13; O 0.10 2.57 2.17; In -0.22 -3.35 -0.62; O 3.30 -0.80 -0.39"}, "cell's_gap_eV": {"r²SCAN": 0.89, "HSE06": 1.92, "DD-PBE0": 2.59, "HISS": 2.81, "HSE06, relaxed": 1.97}, "calculated_static_permittivity_in_the_correction": 14.6, "charges": [{"charge": "+2", "starting_structures": "48, of which 1 shared their charge with a band, or had no bond to hold it", "it_is": "a peroxide ion", "bonds": ["O–O at 1.496 Å"], "its_anions": [{"atom": "O", "its_metals_(and_how_many_O_each_has)": "Zn at 1.99 Å (4 O), Zn at 1.99 Å (4 O), Zn at 2.46 Å (5 O)", "Bader_charge_e": -0.72}, {"atom": "O", "its_metals_(and_how_many_O_each_has)": "Zn at 1.96 Å (5 O), In at 2.33 Å (5 O)", "Bader_charge_e": -0.7}], "from_the_chosen_site_Å": 0.53, "film's_change": {"furthest_move": "O by 1.78 Å", "move_over_0.5_Å": "3 O and 1 Zn", "bonds_broken": "3 In–O", "bonds_made": "2 In–O and 1 Zn–O"}, "atoms_within_3.5_Å_xyz": "O 0.23 0.37 0.61; O -0.23 -0.37 -0.61; Zn 1.25 0.41 -1.63; Zn -0.21 2.31 0.54; Zn -0.24 -0.45 2.36; In -2.52 0.05 -0.69; O 2.73 -0.43 -0.42; O -1.88 2.11 -0.47; In -0.69 -2.95 -0.19; O -0.58 -2.28 1.93; O -2.34 -1.99 -0.87; In 2.87 0.11 1.73; O 1.18 3.18 -0.62; O 1.36 0.25 3.16; O -0.04 1.47 -3.17", "its_own_atoms'_wavenumbers_cm⁻¹": [838, 464, 428, 327, 260, 216], "formation_energy_eV": {"r²SCAN": 2.46, "HSE06": 2.84, "DD-PBE0": 3.43, "HISS": 3.9, "HSE06, relaxed": 2.88}, "of_which_the_images'_correction_in_r²SCAN_eV": 0.43}, {"charge": "+1", "starting_structures": "12, of which 12 trapped their charge on other atoms", "no_form_in_r²SCAN": "r²SCAN found none here.", "the_hole_as_it_relaxed_in_HSE06_directly,_with_that_method's_lengths_and_spins": {"atoms_with_at_least_0.1_of_the_hole's_spin": [{"atom": "O", "its_metals_(and_how_many_O_each_has)": "Zn at 1.93 Å (4 O), In at 2.24 Å (6 O), In at 2.35 Å (6 O)", "spin": 0.68}, {"atom": "O", "its_metals_(and_how_many_O_each_has)": "Zn at 2.00 Å (4 O), In at 2.10 Å (6 O), In at 2.22 Å (6 O), In at 2.23 Å (6 O)", "spin": 0.2, "from_the_first_Å": 2.34}], "from_the_chosen_site_Å": 4.75, "from_the_other_charges'_forms_Å": {"+2": 4.3}, "film's_change": {"furthest_move": "In by 0.22 Å"}, "formation_energy_eV": {"HSE06, relaxed": 1.33}, "notes": ["Here the hole went to an O 4.8 Å from the chosen one, so this form isn't counted in the levels."]}}], "levels_from_the_conduction_edge_eV": {"(+2/0)": {"r²SCAN": -1.23, "HSE06": -1.42, "DD-PBE0": -1.72, "HISS": -1.95, "HSE06, relaxed": -1.44}}, "those_levels_over_the_valence_edge_eV": {"(+2/0)": {"r²SCAN": -0.34, "HSE06": 0.5, "DD-PBE0": 0.87, "HISS": 0.86, "HSE06, relaxed": 0.53}}, "notes": ["Adding this defect and undoing it lowered the cell by 0.42 eV in r²SCAN, so the search began again from the lower cell, in which the chosen O may have moved, and all values are counted from that.", "In r²SCAN the level (+2/0) is under the valence edge, so that charge's holes would rather be in the band."], "note_on_the_runs": "A run of rough relaxations has up to four, with the time of all and the steps of the longest.", "run_times": ["rough r²SCAN relaxations of a search, in our DFT code, 73 runs (162 atoms): 72 to 3,258 s each on 4 vCPUs (AMD EPYC, Intel Xeon).", "relaxations with a learned potential, and not DFT, 3 runs (162 atoms): 5 to 6 s each on one shared H100.", "r²SCAN relaxation and single point, in our DFT code, 3 runs (162 atoms): 185 to 326 s each on 8 vCPUs (AMD EPYC, AMD EPYC 9755).", "single points in HSE06, DD-PBE0, HISS, with the search for lower states, in our DFT code, 2 runs (162 atoms): 42 to 54 s each on one H100.", "HSE06 relaxation and single point, in our DFT code, 3 runs (162 atoms): 21 to 68 s each on one H100.", "r²SCAN force constants by finite differences, in our DFT code, 2 runs (162 atoms): 651 to 870 s each on 8 vCPUs (Intel Xeon).", "r²SCAN relaxation and single point, in our DFT code (162 atoms): 17 s on one H200.", "rough r²SCAN relaxations of a search, in our DFT code (162 atoms): 11 s on one H200.", "single points in r²SCAN, HSE06, DD-PBE0, HISS, with the search for lower states, in our DFT code (162 atoms): 130 s on one H100.", "single points in HSE06, with the search for lower states, in our DFT code (162 atoms): 40 s on one H100."]}